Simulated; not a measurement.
{"formula": "Ag2CuAsO4", "space_group": "P1", "property": "point defect", "of": {"defect": "Ag on Cu's site"}, "method": {"name": "r²SCAN supercell at one k-point, searched from several starting structures in PBEsol, corrected for its size, and set against HSE06's band edges", "program": "VASP 6.6.1, with our DFT code for the band edges and the permittivity, and pydefect 0.10.1 for the correction", "known_error": "This sort of defect wasn't checked systematically, but donors' levels deeper than 0.1 eV were 0.4 eV from measured ones on average, and anion vacancies' 0.6 eV; formation energies were 0.5 eV off for Schottky and Frenkel pairs, nearly all in halides, and a like calculation of neutral oxygen vacancies was 0.8 eV off."}, "notes": ["Charges from +2 to −2 were calculated, in a supercell of 64 atoms whose images lie 10.1 Å apart. There, at one mean-value k-point, away from Γ, VASP relaxed 15 defect structures with PBEsol, and then, with r²SCAN, the best at each charge that the defect held. A relaxation stops, often at its first step in the second functional, once it is predicted to gain under 4 meV more in the first or 8 meV in the second, and that gain is counted. One that runs out of steps may have up to 50 meV left. The size correction (after Kumagai and Oba) uses a static permittivity of 10.7 to 12.7 by axis.", "Where Ag has a partly filled d or f shell, its levels are less sure, since r²SCAN misplaces such a shell.", "An electron that might trap itself beside it wasn't sought. Only the nearest neighbours are listed, so longer bonds may be left out.", "The remaining notes are on the crystal's structure and ground state.", "r²SCAN binds monovalent Cu in oxides too weakly against divalent Cu and the metal, by about 0.1 eV for each Cu atom in our test against measurement. So it makes Cu₂O unstable against CuO and Cu, though the real one is stable.", "r²SCAN puts Cu's and Ag's filled d levels too high, so such a compound's gap is typically 0.8 to 1.5 eV too narrow, and can close."], "caution": "Some of these results are doubtful; see the notes after them.", "values": {"host_band_gap_eV": 1.1, "stable_charges": [0], "transition_levels": [], "formation_energy_with_fermi_level_at_valence_band_top_eV": {"0": -0.07}, "formation_energy_with_fermi_level_in_mid_gap_eV": -0.07, "growth_for_these_energies": {"favours_the_defect": "most", "chemical_potentials_from_elements_at_0_K_eV": {"Ag": 0.0, "Cu": -0.65}, "in_equilibrium_with": ["the phases into which the crystal would decompose, in its place", "elemental Ag", "solid AgCu₄(AsO₄)₃ from the Materials Project", "solid Ag₃AsO₄ (structure by analogy)"]}}, "structure": {"cell": {"a": 4.998, "b": 5.058, "c": 5.294, "alpha": 63.7, "beta": 64.95, "gamma": 85.22}, "sites": [["Ag", "1a", 0, 0, 0], ["Ag", "1a", 0.1661, 0.7502, 0.5344], ["Cu", "1a", 0.3814, 0.6061, 0.9755], ["As", "1a", 0.7407, 0.3126, 0.4837], ["O", "1a", 0.0924, 0.2628, 0.2618], ["O", "1a", 0.5272, 0.9908, 0.6308], ["O", "1a", 0.6147, 0.5976, 0.2576], ["O", "1a", 0.753, 0.3794, 0.7667]], "relaxed_in": "r²SCAN", "starting_structure": "a calculated one from the Alexandria database"}, "ground_state": {"method": "r²SCAN", "program": "our DFT code", "energy_above_hull_meV_per_atom": 71, "magnetic_order": "none"}, "notes_on_the_results": {"notes": ["Aligned by the mean electrostatic potential, HSE06's valence-band top lies 0.74 eV below r²SCAN's, and its conduction-band bottom 0.04 eV above r²SCAN's, whose gap is 0.31 eV with the supercell's settings. Unless it is said below, a deep level stays put while those edges move, so its depth changes by that edge's shift.", "The defect is neutral at every Fermi level, with no level in the gap.", "At a charge of 0, it has 4 O at 2.17 to 2.37 Å, where Cu had 4 O at 1.90 to 2.24 Å.", "These energies put the crystal 71 meV per atom above its competing phases of other formulas, so it is taken as level with them, which narrows the chemical potentials' range or fixes them.", "O₂ is taken as no richer than at 1000 K and 1 bar, and all else is at 0 K. No growth is in equilibrium with so unstable a crystal. Its own atoms' chemical potentials are on average 0.07 eV higher than those that are used, and one element's may be many times that, which would shift the formation energies, but not the levels. When neutral it costs about nothing, so it mixes freely with the host."]}, "run_times": {"this_property": ["Our DFT code, r²SCAN single point (8 atoms, 100 k-points): 7 s on 4 vCPUs (Intel Xeon 6975P-C).", "Our DFT code, HSE06 single point with band energies (8 atoms, 150 k-points, bands at 2 k-points): 2.1 min on 16 vCPUs (AMD EPYC).", "Our DFT code, r²SCAN single point with band energies (8 atoms, 180 k-points, bands at 4 k-points): 24 s on 4 vCPUs (Intel Xeon 6975P-C).", "Our DFT code, r²SCAN DFPT Γ-point phonons, permittivity and Born charges with their ground state (8 atoms, 216 k-points, further k-points of its own for the field's response): 1.9 min on 16 vCPUs (AMD EPYC).", "pydefect, finite-size charge corrections, 12 runs: 2 to 3 s each on 4 vCPUs (AMD EPYC), summing to 26 s.", "Its runs, timed or not, include those on the perfect crystal, and any on an element, but not those behind its hull of competing phases."]}}